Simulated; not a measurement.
{"fragment": "SiH2CH3", "formula": "SiCH5", "covered_by": "Br*, 12 in the cell, or 7.9 a nm²", "face": "TaSi₂(10-12)", "about": "Part of a network of reactions for the thermal atomic layer deposition of TaSi2 on itself. The slab was cut from the crystal at rev-vdW-DF2's lattice (a = 4.800, c = 6.586 Å), and is 7.6 Å thick, with its lowest 52% of atoms held and Si outermost. In rev-vdW-DF2 it had the lowest surface energy of 24 endings of 6 low-index faces that aren't polar, each in its smallest cell, at chemical potentials midway between those of the film's equilibria with its two neighbouring solids. In rev-vdW-DF2's tests of this slab with Cl, CO and an adatom, a finer k-mesh than the energies' moved an energy of adsorption by up to 0.009 eV (0.6%), a wider cell (where the site was the same) by 0.01 eV (0.7%), and more held layers by 0.06 eV (3.8%), where the percentages are of those energies' mean size.", "method": "Plane-wave PAW DFT in our DFT code. rev-vdW-DF2 made the structures and vibrations, from starts that learned potentials proposed, and r²SCAN+rVV10, optB88-vdW and RPBE are single points on those structures. optB88-vdW is close kin to rev-vdW-DF2, so their agreement shows little. RPBE has no dispersion, so it binds large fragments too weakly, to the slab and to each other. A star marks what is adsorbed. Energies are electronic, with no zero-point energy unless they say so. PET-MAD ran with D3 dispersion. The slab is Ta27Si60, with its lowest 45 atoms held, in a cell of 1.53 nm² by 25 Å, with a dipole correction. Its k-mesh is 2×2 shifted for structures and 3×3 shifted for energies, which are extrapolated from a Gaussian smearing of 0.2 eV. Each energy had a search for lower electronic states. rev-vdW-DF2's also tested for a magnet, and the other methods have spin only where it found one. In a bond or a structure the slab's atoms are marked (s) and the layer's (l), and z is from the slab's highest atom under the layer alone. Atoms count as bonded within 1.22 times the sum of their covalent radii plus 0.1 Å, and hollows of different stacking aren't told apart. Wavenumbers are with the slab held still, so by the reduced mass the stretch of a bond to one of its atoms is too low, by up to about half where that atom is much the lighter. The layer is held still too, so the stretch of a heavy atom's bond to one of its light atoms can be several times too low. The layer's copies are spectators, and whatever the equation names is added to them. Every structure has that same count, which stay whole on the slab but are arranged anew, and its energy is taken against the layer alone, as its own search arranged it, which needn't be the lowest way. What is added can squeeze the spectators into the rest of a small cell, which can cost more than on a wide face at this coverage. Only a metal atom that is added, bare or in a complex, may bond to spectators, and not if one of its ligands is their like. Any other bond to one counts as another species, and so as another step. Whether such a layer would form, or last at a process's temperature, isn't tested here.", "the_layer_alone_in_rev-vdW-DF2": {"copies_by_their_bonds": {"Br to 1 Si and 1 Ta": 6, "Br to 1 Si": 5, "Br to 1 Ta": 1}, "it_rebuilds_the_face": "It moves atoms of the slab by up to about 1.4 Å."}, "known_errors": ["Against 9 binding energies of H, O and small molecules on Ru, Rh and Ir, derived from measurements, the mean absolute error was 0.33 eV (29% of the mean size) in rev-vdW-DF2, 0.49 (43%) in r²SCAN+rVV10, 0.33 (29%) in optB88-vdW and 0.29 (25%) in RPBE. In rev-vdW-DF2, all of them were too strong. RPBE's error is mostly that of NH₃ and two alkanes, which it binds too weakly or not at all. In rev-vdW-DF2, 7 differences between them of over 0.2 eV (0.61 on average) were 25% off, and 100% had the right sign. So rev-vdW-DF2 missed our pass mark (0.2 eV and 25%, with differences under 50% off and 85% right in sign). Trends between faces are barely tested. No measured case had a halogen, a precursor or a large ligand, or was on Mo or a compound.", "That check is of clean faces. Among spectators only two values were checked, water's binding among O on Ru and CO's barrier to burning among O on Rh (with 0.44 of a layer, against the measured 0.5), and the mean absolute error was 0.18 eV (20% of the mean size) in rev-vdW-DF2, 0.33 (37%) in r²SCAN+rVV10, 0.18 (21%) in optB88-vdW and 0.27 (30%) in RPBE. These are too few for a pass.", "A lower arrangement may exist. A fragment that is no step's reactant has seldom had such a start.", "Of 161 random states and tops on covered faces, a search twice as long from another seed found one lower by over 0.1 eV for 29 (18%), by 1.12 eV at most, and only a higher one for 25. It found one for 1 of the 2 that had none.", "In 14 random cases with no spin in the narrower cells, VASP's r²SCAN+rVV10 gave the saddles' heights over their two ends within 0.008 eV of this program's on average (1.0% of their mean size), and 0.04 eV at worst."], "search": "The learned potential PET-MAD relaxed 118 starts, and then 64 changes to the lowest. Some were set aside, as it bonded to a spectator (20 starts); a spectator rose out of contact with the slab (13 starts); one of the slab's atoms left its site (10 starts); two spectators came within bonding distance (1 start). Another learned potential relaxed the lowest again. DFT relaxed 5 of the proposed structures.", "reaction": "CH4(g) + SiH4(g) → SiH2CH3* + 1.5 H2(g)", "its_energy_eV": {"covered": {"rev-vdW-DF2": 0.52, "r²SCAN+rVV10": 0.5, "optB88-vdW": 0.42, "RPBE": 1.57, "range": "1.15 eV, 153% of their mean size (0.10 eV without RPBE)", "signs": "agree"}, "clean": {"rev-vdW-DF2": -0.83, "r²SCAN+rVV10": -0.9, "optB88-vdW": -0.62, "RPBE": -0.04}}, "rise_from_the_clean_face_eV": {"rev-vdW-DF2": 1.35, "r²SCAN+rVV10": 1.4, "optB88-vdW": 1.04, "RPBE": 1.61, "range": "0.57 eV, 42% of their mean size (0.36 eV without RPBE)", "signs": "agree"}, "in_rev-vdW-DF2": {"bonded": "Si to 1 Si", "bonded_on_the_clean_face": "Si to 2 Si and 2 Ta; H to 1 Ta (×2)", "bonds_to_the_slab_Å": {"Si5–Si(s)": [2.41]}, "own_bonds_Å": {"C1–H2": 1.1, "C1–H3": 1.09, "C1–H4": 1.1, "C1–Si5": 1.88, "Si5–H6": 1.49, "Si5–H7": 1.5}, "bader_charge_e": 0.2, "bader_charges_e": {"C1": -0.72, "H2": 0.02, "H3": 0.03, "H4": 0.04, "Si5": 2.12, "H6": -0.64, "H7": -0.64}, "work_function_eV": {"the_layer_alone": 5.26, "with_it": 4.97}, "wavenumbers_cm-1": "88 107 126 144 185 240 411 624 677 688 831 866 899 1233 1397 1403 2140 2154 2951 3034 3071", "to_the_nearest_spectators_Å": ["H3–Br(l) 2.95", "H7–Br(l) 2.99", "H7–Br(l) 3.46"], "structure_Å": "C1 0.00 0.00 3.44; H2 -0.31 -0.37 4.43; H3 1.09 0.08 3.44; H4 -0.43 1.00 3.30; Si5 -0.64 -1.27 2.21; H6 -1.98 -1.69 2.70; H7 0.27 -2.46 2.20; Si(s) -1.02 -1.04 -0.15; Br(l) 2.05 2.56 2.16; Br(l) 0.28 -5.45 2.19; Br(l) 3.55 -3.46 2.63"}, "notes_on_the_results": {"doubts": ["SiH2CH3*, with the layer, moves an atom of the slab by about 1.96 Å, so it doesn't simply lie on the face as that was cut."]}, "run_times": ["a search for a fragment's layers with the learned potential PET-MAD (109 atoms): 3,110 s on 16 vCPUs (AMD EPYC).", "anneals by molecular dynamics, and relaxations with a learned potential, and not DFT (99 atoms): 97 s on one shared H100.", "relaxations with a learned potential, and not DFT, 2 runs (99 to 106 atoms): 2 s each on one shared H100.", "rev-vdW-DF2 relaxation of a slab in our DFT code, 10 runs (99 to 106 atoms): 115 to 256 s each on 16 vCPUs (AMD EPYC, Intel Xeon).", "rev-vdW-DF2 single point on a slab in our DFT code, with a search for lower electronic states, 3 runs (99 to 106 atoms): 60 to 465 s each on 16 vCPUs (AMD EPYC, Intel Xeon).", "a search for a fragment's poses with the learned potential PET-MAD (94 atoms): 200 s on 16 vCPUs (AMD EPYC).", "a search for a fragment's poses among spectators with the learned potential PET-MAD (106 atoms): 647 s on 16 vCPUs (Intel Xeon).", "r²SCAN+rVV10 single point on a slab in our DFT code, with a search for lower electronic states, 2 runs (99 to 106 atoms): 232 to 281 s each on 16 vCPUs (AMD EPYC).", "optB88-vdW single point on a slab in our DFT code, with a search for lower electronic states, 2 runs (99 to 106 atoms): 100 to 175 s each on 16 vCPUs (AMD EPYC, Intel Xeon).", "RPBE single point on a slab in our DFT code, with a search for lower electronic states, 2 runs (99 to 106 atoms): 64 to 75 s each on 16 vCPUs (AMD EPYC).", "rev-vdW-DF2 force constants of an adsorbate by finite differences in our DFT code, 2 runs (106 atoms): 766 to 1,068 s each on 16 vCPUs (Intel Xeon)."]}